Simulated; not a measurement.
{"formula": "C6H6AgLiN4", "space_group": "P2_1/c", "property": "orbital make-up of the electronic states", "method": {"name": "r²SCAN+rVV10, with Löwdin's projections of the states", "program": "our DFT code", "known_error": "In our tests on 61 crystals, our DFT code and VASP agreed within 0.05 eV on a centre and 1 point on a share nine times in ten, but another choice of orbitals often changes a share by 10 to 60% of itself, and typically moves a centre by 0.1 eV, or by 0.3 for an early metal's d and 0.7 for a metal's p."}, "notes": ["Our DFT code projects the states on free atoms' orbitals, made orthogonal by Löwdin's method, and our own script averages over energy, so counts and shares are approximate.", "A shell's centre is the mean energy of the middle 80% of its filled states, over all its element's atoms, and its marks are the means around their 10% and 90% points. Its count includes its share of the bonds, so a formally empty shell has one too.", "What a shell has below the lowest energy that is counted, as in the 2s bands of N, O and F, is left out, so its count can be short.", "Energies are from the valence-band top, and states are counted down to −12 eV. A shell may have gaps between its marks, so its centre is a mean and needn't be a level. Weight in a distant band can pull a mark far out, and the centre too.", "The shares of the highest filled and the lowest empty state are means over any states that are degenerate with them. Those within 0.3 eV can differ, since a flatter band nearby can outweigh that state.", "The rest of the states lies in shells that aren't named, such as most elements' outer s, or in no orbital, as between the atoms. Most metals' empty p shells aren't projected on, so their neighbours' counts and shares take in part of that weight.", "The remaining notes are on the crystal's structure and ground state.", "The gap in r²SCAN+rVV10 is typically 20 to 30% too narrow, by our tests."], "caution": "The crystal's structure or ground state is in some doubt; see the notes after the results.", "values": {"filled_shells": {"Ag 4d": {"electrons_per_atom": 9.7, "centre_eV": -2.61, "lower_mark_eV": -4.6, "upper_mark_eV": -1.3}, "C 2p": {"electrons_per_atom": 2.7, "centre_eV": -4.7, "lower_mark_eV": -7.2, "upper_mark_eV": -2.4}, "N 2p": {"electrons_per_atom": 3.6, "centre_eV": -3.36, "lower_mark_eV": -5.3, "upper_mark_eV": -2.1}, "H 1s": {"electrons_per_atom": 0.6, "centre_eV": -5.69, "lower_mark_eV": -7.4, "upper_mark_eV": -2.9}}, "shares_within_0.3_eV_of_the_valence_band_top_percent": {"Ag 4d": 46, "C 2p": 14, "N 2p": 7, "the rest": 34}, "shares_within_0.3_eV_of_the_conduction_band_bottom_percent": {"C 2p": 32, "N 2p": 28, "H 1s": 6, "Ag 4d": 1, "the rest": 33}, "shares_of_the_highest_filled_state_percent": {"Ag 4d": 46, "C 2p": 14, "N 2p": 6, "the rest": 34}, "shares_of_the_lowest_empty_state_percent": {"C 2p": 33, "N 2p": 30, "H 1s": 6, "the rest": 31}}, "structure": {"cell": {"a": 7.579, "b": 17.57, "c": 6.66, "beta": 93.02}, "sites": [["Li", "4e", 0.0784, 0.0824, 0.2389], ["Ag", "4e", 0.5221, 0.7168, 0.4002], ["C", "4e", 0.1085, 0.6766, 0.7928], ["C", "4e", 0.1081, 0.5948, 0.8038], ["C", "4e", 0.3048, 0.65, 0.3358], ["C", "4e", 0.3174, 0.0604, 0.866], ["C", "4e", 0.3033, 0.2032, 0.4876], ["C", "4e", 0.4218, 0.0331, 0.7068], ["N", "4e", 0.1099, 0.5294, 0.8121], ["N", "4e", 0.1722, 0.6177, 0.3064], ["N", "4e", 0.2338, 0.0823, 0.9937], ["N", "4e", 0.21, 0.1564, 0.4193], ["H", "4e", 0.111, 0.7002, 0.9441], ["H", "4e", 0.0104, 0.1963, 0.7913], ["H", "4e", 0.2246, 0.6956, 0.7162], ["H", "4e", 0.3326, 0.0114, 0.5861], ["H", "4e", 0.5093, 0.5124, 0.2627], ["H", "4e", 0.5006, 0.5798, 0.8507]], "relaxed_in": "r²SCAN+rVV10", "starting_structure": "a measured one from the Crystallography Open Database"}, "ground_state": {"method": "r²SCAN+rVV10", "program": "our DFT code", "energy_above_hull_meV_per_atom": 265, "magnetic_order": "none"}, "notes_on_the_results": {"notes": ["The remaining notes are on the crystal's structure and ground state.", "The crystal's relaxation moved far from the starting structure.", "Its volume ends 12% smaller and its cell's c ends 10% shorter than in the measured structure from which it began. The calculation leaves out thermal and zero-point expansion."]}, "run_times": {"this_property": ["Our DFT code, r²SCAN+rVV10 single point with density of states (72 atoms, 48 k-points, 288-point k-mesh for the density of states): 3.6 min on 16 vCPUs (AMD EPYC)."]}}